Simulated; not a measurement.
{"formula": "Zr2Ag2Zn15", "space_group": "R-3m", "property": "plasma frequency and Fermi velocity", "method": {"name": "r²SCAN", "program": "The DFT code and BoltzTraP2 26.3.1", "known_error": "In our tests on 28 metals, its plasma frequencies missed the measured ones by 13% in the median and were mostly too high, most of all in the magnets Fe and FeSn, at 1.7 and 2.6 times the measured."}, "notes": ["BoltzTraP2 interpolated the bands from 598 irreducible k-points. The sums over the Fermi surface are at 300 K, without spin–orbit coupling. The plasma frequency is Drude's, unscreened. All electrons are taken to have one mean free path λ, which isn't calculated. Correlations that make electrons heavier are left out."], "values": {"plasma_frequency_eV": 3.77, "rms_fermi_velocity_1e5_m_per_s": 5.62, "resistivity_times_mean_free_path_1e-16_ohm_m2": 20.5, "lowest_plasma_frequency_eV": 3.72, "highest_plasma_frequency_eV": 3.86, "resistivity_times_mean_free_path_along_best_axis_1e-16_ohm_m2": 20.4, "resistivity_times_mean_free_path_along_worst_axis_1e-16_ohm_m2": 20.6}, "structure": {"cell": {"a": 8.785, "c": 12.821}, "sites": [["Zr", "6c", 0, 0, 0.3447], ["Ag", "6c", 0, 0, 0.1079], ["Zn", "9d", 0.5, 0, 0.5], ["Zn", "18f", 0.3026, 0, 0], ["Zn", "18h", 0.1602, 0.8398, 0.4854]], "relaxed_in": "r²SCAN", "starting_structure": "a calculated one from the Alexandria database"}, "ground_state": {"method": "r²SCAN", "program": "dft", "energy_above_hull_meV_per_atom": 8, "magnetic_order": "none"}, "notes_on_the_results": {"notes": ["The plasma frequency is 3.72 eV in the ab plane and 3.86 along c, with a root mean square of 3.77. On their own k-mesh, these sums have 0.26 states per eV and atom at the Fermi level.", "The resistivity times λ is 20.4 × 10⁻¹⁶ Ω m² in the ab plane and 20.6 along c, with a harmonic mean of 20.5."]}, "run_times": {"this_property": ["r²SCAN single point with band energies, 7 runs (19 atoms, 175 k-points): from 13 s (bands at 44 k-points) to 64 s (bands at 598 k-points) on 16 vCPUs (AMD EPYC), summing to 4.8 min.", "BoltzTraP2, band interpolation and Boltzmann transport, 4 runs (19 atoms, 6 bands): from 4 s (44 irreducible k-points) to 6 s (598 irreducible k-points) on 4 vCPUs (AMD EPYC), summing to 19 s.", "Together these used 78 vCPU-minutes."]}}